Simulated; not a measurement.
{"formula": "LiPdAlF6", "space_group": "P-31c", "property": "band gap", "method": {"name": "HSE06, without phonons or spin–orbit coupling", "program": "dft", "known_error": "In our one test on a magnet of a 4d or 5d metal HSE06's gap was about 2 eV wider than the measured one, and in 44 magnetic insulators of 3d metals it missed by 0.7 eV on average."}, "notes": ["Excitations within a partly filled d shell can absorb light far below this gap.", "Coordinates of k are in the reciprocal axes of the conventional cell.", "The remaining notes are on the crystal's structure and ground state.", "r²SCAN can choose the wrong magnetic order, or give one to a crystal that really has none."], "structure": {"cell": {"a": 4.974, "c": 9.133}, "sites": [["Li", "2c", "1/3", "2/3", 0.25], ["Pd", "2b", 0, 0, 0], ["Al", "2d", "2/3", "1/3", 0.25], ["F", "12i", 0.0265, 0.372, 0.639]], "relaxed_in": "r²SCAN", "starting_structure": "a calculated one from the Materials Project"}, "values": {"band_gap_eV": 4.51, "gap_type": "direct", "valence_top_at": "L", "conduction_bottom_at": "L", "least_direct_gap_eV": 4.51}, "ground_state": {"method": "r²SCAN", "program": "dft", "energy_above_hull_meV_per_atom": 0, "band_gap_eV": 2.68, "magnetic_order": "antiferromagnetic"}, "notes_on_the_results": {"notes": ["The conduction bands are as low at a point near k = (0.39, −0.16, 0.36), to within 0.01 eV."]}, "run_times": {"this_property": ["HSE06 single point with band energies (18 atoms, 48 k-points, bands at 4 k-points, spin-polarised): 40 s on 16 vCPUs (AMD EPYC)."]}}